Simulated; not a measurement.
{"formula": "Ti5Fe4Pt", "space_group": "P4/mmm", "property": "optical response and colour of a metal", "method": {"name": "r²SCAN", "program": "dft", "known_error": "In our tests on 21 metals, its reflectance near 633 nm missed the measured one by 4 percentage points in the median, but by 19 to 28 in copper, TiN and AuAl₂, and in an earlier test by 38 in VN."}, "notes": ["The spectrum is that of independent particles, without local fields or spin–orbit coupling. The free electrons' damping isn't calculated, but taken as 0.1 eV. The transitions between bands are smeared by 0.1 eV, and their lifetimes, which would smooth peaks and dips, are left out.", "A reflectance is a flat surface's at normal incidence, and the colour is that of its mirror reflection in daylight. They and ε are means over polarisations. The film is free-standing and has that mean ε, and the sunlight is AM1.5G. The sphere is far smaller than the wavelength, and a value for a range is a mean over photon energy. The dip is the lowest clear local minimum from 390 to 750 nm, and its place is only rough.", "These are the figures of the magnetic order that is given, and can change much with that order. The plasma energy and colour can be far off if the moments are false.", "The lowest plasmon is taken as the first energy at which ε₁ rises through zero with an ε₂ under 2, or under 5 if that zero is sharp. The strongest peak of energy loss can lie far higher. Over 8 eV ε₁ often grazes zero, so the plasmon can be many eV wide, and another zero could have counted. Its energy hasn't been tested against measurement.", "The remaining notes are on the crystal's structure and ground state.", "r²SCAN puts the magnetic metals Cr, Fe and Co too low in energy beside many of their compounds, so one that has been made can seem unstable, most of all where that element is among its competing phases.", "r²SCAN can give a metal moments that are too large, or that the real one lacks, and can choose the wrong order."], "caution": "The crystal's structure or ground state is in some doubt; see the notes after the results.", "values": {"unscreened_plasma_energy_of_free_electrons_eV": 4.62, "least_unscreened_plasma_energy_over_polarisations_eV": 3.82, "polarisation_of_plasmon_and_onset": "across c", "lowest_plasmon_eV": 14.6, "interband_onset_eV": null, "reflectance_percent": {"450 nm": 46, "550 nm": 47, "633 nm": 51, "650 nm": 52}, "permittivity_at_633_nm": {"ε1": 0.76, "ε2": 17}, "dip_in_reflectance": {"wavelength_nm": 500, "reflectance_percent": 46}, "interband_ε2": {"0.5 eV": 66, "0.75 eV": 40, "1 eV": 31, "1.25 eV": 28, "1.5 eV": 24, "2 eV": 17, "3 eV": 19, "5 eV": 9.7}, "colour_CIELAB": {"L*": 75, "a*": 2, "b*": 1, "C*": 3}, "sunlight_absorbed_by_an_opaque_piece_percent": 42, "daylight_through_a_10_nm_film_percent": 27, "width_of_hyperbolic_range_eV": 0.0, "absorption_of_a_small_sphere_in_water_um2_per_um3": {"400 to 700 nm": 13, "700 to 1350 nm": 5.5}, "mean_interband_ε2_from_800_to_2500_nm": 35}, "structure": {"cell": {"a": 3.032, "c": 15.175}, "sites": [["Ti", "1a", 0, 0, 0], ["Ti", "2g", 0, 0, 0.1961], ["Ti", "2g", 0, 0, 0.3889], ["Fe", "2h", 0.5, 0.5, 0.0989], ["Fe", "2h", 0.5, 0.5, 0.2986], ["Pt", "1d", 0.5, 0.5, 0.5]], "relaxed_in": "r²SCAN", "starting_structure": "a calculated one from the Alexandria database"}, "ground_state": {"method": "r²SCAN", "program": "dft", "energy_above_hull_meV_per_atom": 42, "magnetic_order": "ferrimagnetic", "kind_of_order_is_decided_in_this_method": false}, "notes_on_the_results": {"notes": ["The free electrons' plasma energy is 4.62 eV (5.0 across c and 3.8 along c). The plasmon is given for light polarised across c, where the crystal conducts best. That polarisation's ε₁ first rises through zero at 1.93 eV, but with an ε₂ of 18 that is too damped to count as a plasmon. The lowest zero that is sharp, or has little loss, is the plasmon at 14.60 eV.", "Up to 8 eV, the mean ε₂ of the transitions between bands has a local peak of 22 at 3.5 eV. For light polarised across c, the ε₂ of the transitions between bands is already over 1 at 0.3 eV, the lowest energy that is looked at, so no onset is given. A clear window, in which it stays under 1 just above the plasmon, is looked for only where the plasmon lies under 5 eV.", "The absorption of a small sphere of it in water has no strong, clear peak between 0.5 and 5 eV, but rises to 51 μm² per μm³ by 5 eV. The sphere's plasmon needs ε₁ near −3.5 and a small ε₂.", "The remaining notes are on the crystal's structure and ground state.", "The magnetic order is undecided, since the lowest states are too close to rank with confidence."]}, "run_times": {"this_property": ["r²SCAN single point with independent-particle optics (10 atoms, 676 k-points, 338-point k-mesh for the optics, 171 bands, k·p interpolation between the k-points, spin-polarised): 83 s on 16 vCPUs (AMD EPYC)."]}}